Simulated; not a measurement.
{"formula": "Ag2CrF8", "space_group": "P-1", "property": "effective masses", "method": {"name": "r²SCAN without spin–orbit coupling or phonons, as the bare bands' conductivity masses, averaged over each edge's carriers at 300 K", "program": "The DFT code and BoltzTraP2 26.3.1", "known_error": "We have no test on magnets or on bands as narrow as its holes', whose masses depend strongly on the functional, and whose real carriers often hop as small polarons."}, "notes": ["A carrier's mass is the harmonic mean over directions.", "The distance to the next band is the least at one k-point, among the states within 0.1 eV of the edge.", "The moments are held in their order, which a real crystal may have lost at 300 K. Another order, even of nearly the same energy, can halve or double a heavy mass.", "The remaining notes are on the crystal's structure and ground state.", "r²SCAN can choose the wrong magnetic order, or give one to a crystal that really has none."], "caution": "Some of these results are doubtful; see the notes after them.", "structure": {"cell": {"a": 4.219, "b": 5.315, "c": 6.708, "alpha": 68.28, "beta": 90.03, "gamma": 91.8}, "sites": [["Ag", "2i", 0.2291, 0.2916, 0.4131], ["Cr", "1a", 0, 0, 0], ["F", "2i", 0.2525, 0.0986, 0.7564], ["F", "2i", 0.2283, 0.7101, 0.1308], ["F", "2i", 0.2413, 0.2018, 0.1084], ["F", "2i", 0.2692, 0.7044, 0.5711]], "relaxed_in": "r²SCAN", "starting_structure": "a calculated one from the Alexandria database"}, "values": {"electron_mass_mₑ": 1.1, "electron_masses_by_direction_mₑ": {"at 4° from a": 0.43, "at 7° from the normal to the ab plane": 3.3, "at 8° from b": 12}, "electron_density_of_states_mass_mₑ": 2.1, "effective_density_of_conduction_states_at_300_K_per_cm3": 7.8e+19, "distance_to_the_next_conduction_band_of_its_spin_eV": 0.06, "hole_mass_mₑ": 4.8, "hole_masses_by_direction_mₑ": {"at 4° from c": 2.0, "at 22° from [110]": 15, "at 17° from [1−10]": 21}, "hole_density_of_states_mass_mₑ": 12, "effective_density_of_valence_states_at_300_K_per_cm3": 9.8e+20, "distance_to_the_next_valence_band_of_its_spin_eV": 0.0}, "ground_state": {"method": "r²SCAN", "program": "dft", "energy_above_hull_meV_per_atom": 55, "magnetic_order": "antiferromagnetic"}, "notes_on_the_results": {"notes": ["HSE06 puts a band edge in another valley, so the masses may differ from these.", "The gap of these bands, 0.10 eV, is well under HSE06's, 1.94, but HSE06 can overstate the gaps of such compounds, so either may be the nearer.", "The real crystal may be a metal, without these band edges.", "The magnetic cell is twice as large as the crystal's primitive cell. That folds the bands, so the next band can be the same one, brought from another wavevector.", "The remaining notes are on the crystal's structure and ground state.", "Without a U, the gap in r²SCAN of a compound with moments on an open d shell can be several times too narrow."]}, "run_times": {"this_property": ["r²SCAN single point with band energies, 5 runs (22 atoms, 336 k-points, spin-polarised): from 72 s (bands at 106 k-points) to 79 s (bands at 275 k-points) on 16 vCPUs (AMD EPYC), summing to 6.2 min.", "BoltzTraP2, band interpolation and Boltzmann transport (22 atoms, 8 bands, 640 irreducible k-points): 9 s on 4 vCPUs (AMD EPYC).", "Together these used 1.7 vCPU-hours."]}}